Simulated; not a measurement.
{"formula": "NaLi2InBr6", "space_group": "R3", "property": "Bader charges", "method": {"name": "r²SCAN+rVV10, with Bader's analysis of the density", "program": "our DFT code", "known_error": "In our tests on over 100 crystals, our DFT code's and VASP's mean charges of an element differed by 0.01 e in the median, and by about 0.3 e at most, in perchlorates, where our DFT code's match a calculation with all the electrons."}, "notes": ["A Bader charge is not an oxidation state: in a salt it's usually smaller, and in an alloy it also counts how the atoms share the space.", "Our own script averages the atoms' charges, and gives any maximum of the density on a bond between two like atoms of a non-metal or metalloid to those atoms.", "The remaining notes are on the crystal's structure and ground state.", "The gap of a halide in r²SCAN+rVV10 is typically 25 to 35% too narrow, by our tests."], "structure": {"cell": {"a": 6.86, "c": 19.002}, "sites": [["Na", "3a", 0, 0, 0], ["Li", "3a", 0, 0, 0.1916], ["Li", "3a", 0, 0, 0.6973], ["In", "3a", 0, 0, 0.5096], ["Br", "9b", 0.0037, 0.341, 0.7695], ["Br", "9b", 0.0403, 0.6945, 0.2651]], "relaxed_in": "r²SCAN+rVV10", "starting_structure": "a calculated one from the Alexandria database"}, "values": {"mean_charges_e": {"Na": 0.87, "Li": 0.91, "In": 1.55, "Br": -0.71}, "mean_basin_volumes_Å3": {"Na": 9.3, "Li": 3.9, "In": 15.2, "Br": 37.5}}, "ground_state": {"method": "r²SCAN+rVV10", "program": "our DFT code", "energy_above_hull_meV_per_atom": 20, "magnetic_order": "none"}, "run_times": {"this_property": ["Our DFT code, r²SCAN+rVV10 single point with Bader charges (10 atoms, 196 k-points): 39 s on 4 vCPUs (Intel Xeon)."]}}